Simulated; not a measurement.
{"material": "amorphous SiO₂/largely crystalline HfO₂ with an oxide layer of 75% Ti and 25% Eu", "family": "dipole layers between amorphous silica and largely crystalline hafnia", "design": {"dopant": "Eu", "codopant": "Ti", "share": 75}, "added_cations_1e14_per_cm2": {"Eu": 1.81, "Ti": 5.44}, "method": "Learned potentials made this structure. NEP89 quenched the two films, and PET-MAD relaxed them, and then, with every mass set to 25 u, melted the middle of the stack at 5000 K, held it at 3200 K for 4.5 ps, cooled it to 1400 K in 9 ps and then to 100 K, and relaxed it. r²SCAN in VASP at 420 eV (PAW, Γ point, dipole correction) then relaxed it for up to 12 steps, towards 0.12 eV/Å. Atoms tagged 0 stayed where the potentials put them, and those tagged 2 moved as one body. A threshold shift is the vacuum step of a blank, which is the same stack with a layer of HfO₂, less this stack's. The learned potential is poor for open 4f shells, so it melted Y in place of Eu, and only the DFT relaxation tells the two apart. There Eu is trivalent, with its 4f electrons held in the core, so their levels are left out of the gap. Our DFT code has no PAW file of Eu, Gd or Yb with 4f in the core, so VASP calculated these cells. The undoped ones are our DFT code's.", "check_against_measurements": "This method missed its check: for six elements, differences between mean shifts were 0.32 V off, where 0.25 was allowed and predicting no change gives 0.44. That supports a large change's direction, and not its size. The other quantities are unchecked. No measured shift was compared for Eu. Measured with Ti alone, in other stacks: about +0.25 V for 1 nm of its oxide (Maeng et al., Applied Physics Letters 96, 082905, 2010).", "limits": "There is no silicon channel, gate metal or fixed charge, and the layer was put at the interface by hand. The potentials have no explicit long-range electrostatics. PET-MAD's energies favour large dipoles more than r²SCAN's do, so it probably exaggerates differences between layers. The slab's free faces can set its gap. The melt's height is fixed by an assumed volume for each oxide, which the added thickness mostly repeats.", "note": "This is one small glass. Its step scatters from glass to glass by 0.6 to 1.2 V, depending on the layer, so only the mean of many is a prediction. A state's shares are of its weight inside VASP's PAW spheres, and another division would give other shares.", "zero_of_the_shifts": "The blank only adds HfO₂ to HfO₂, which should shift nothing, yet its vacuum step lies 0.26 ± 0.05 V from that of the stack with no layer, for an unknown cause. So the zero of these shifts is unsure by about that much, and those from the blank were mostly more negative than the measured ones. This layer's mean shift is negative from the blank and positive from the stack with no layer, so the calculation doesn't show which way it moves a threshold.", "threshold_shift_of_all_cells_V": {"mean": -0.197, "standard_error": 0.057, "cells": 125, "mean_from_the_stack_with_no_layer": 0.061}, "r2SCAN": {"vacuum_step_hafnia_less_silica_eV": -1.238, "slab_gap_eV": 2.482, "highest_filled_state_shares": {"O": 0.91, "Si": 0.0, "Hf": 0.08, "Ti": 0.01, "Eu": 0.0}, "lowest_empty_state_shares": {"O": 0.09, "Si": 0.02, "Hf": 0.0, "Ti": 0.9, "Eu": 0.0}, "threshold_shift_V": 0.211, "largest_force_left_eV_per_angstrom": 0.176, "dopants": {"Eu": {"effective_coordination_number": 4.47, "oxygen_bond_angstrom": 2.254, "share_of_its_oxygens_on_Si": 0.55, "share_of_its_oxygens_on_Hf": 0.36}, "Ti": {"effective_coordination_number": 4.04, "oxygen_bond_angstrom": 1.853, "share_of_its_oxygens_on_Si": 0.39, "share_of_its_oxygens_on_Hf": 0.52}}, "Si_O_Si_bridges": 41, "oxygens_on_one_Si": 14, "O_O_bonds": 0}, "structure_from_the_learned_potentials": {"cell_angstrom": [10.5, 10.5, 29.0], "elements": "O Si O Si O O O O O O Si O Si O O O O Si O Si O O O Si O O Si O O O O Si Si Si O O Si O Si O O O O O O O Si Si Si O Si O Si Si O Si O O O O Si O Si Si O O O O O O Si O O Hf O O O O O O O Hf O O Hf O O Hf Hf Hf Hf O O O O O Hf O O O O O Hf O Hf Hf Hf O Hf O Hf Hf O O O Hf O Hf Hf O O O O Hf O O O O O O Hf O O Hf O O Hf O O Hf Hf O O O O O O O O O O O O Ti Ti O Ti Ti Eu O Ti O O Ti O O Eu", "tags": "10001100010110110101101110011001111100011100111000100111100001000000010011211212221112221112221121211221212112211211211221221222211222112112221111111111111111111111111", "positions_angstrom": [[1.282, 3.279, 10.042], [8.499, 0.38, 6.45], [6.005, 5.307, 8.042], [9.253, 5.872, 6.985], [0.492, 6.103, 10.112], [6.601, 3.916, 10.247], [2.183, 1.842, 8.231], [8.112, 10.235, 7.893], [0.698, 2.908, 6.31], [6.333, 8.969, 9.329], [9.8, 2.844, 7.158], [8.862, 9.07, 13.197], [2.831, 2.798, 9.475], [5.594, 0.103, 7.424], [8.795, 8.118, 18.766], [9.115, 2.474, 10.743], [1.512, 9.627, 7.899], [6.015, 8.038, 10.598], [10.091, 1.973, 8.494], [9.579, 6.731, 9.826], [3.996, 3.903, 9.193], [7.318, 10.379, 5.438], [6.784, 1.132, 9.665], [3.631, 7.507, 14.198], [7.115, 8.272, 11.742], [7.854, 5.862, 6.153], [1.434, 7.113, 6.136], [9.027, 8.975, 15.676], [2.564, 8.295, 9.91], [1.994, 0.681, 5.87], [9.397, 4.352, 7.524], [7.799, 1.447, 10.945], [3.208, 2.22, 12.422], [9.395, 9.944, 14.432], [8.534, 0.001, 11.077], [6.049, 6.448, 10.318], [5.011, 2.874, 6.235], [5.503, 6.865, 5.935], [4.252, 7.87, 5.943], [8.549, 5.665, 10.52], [2.993, 0.655, 12.869], [3.479, 2.123, 10.824], [9.069, 6.907, 8.248], [4.816, 9.271, 5.227], [9.46, 8.153, 10.62], [4.621, 8.379, 11.245], [7.055, 5.344, 10.93], [2.5, 8.381, 8.291], [2.096, 2.129, 6.626], [8.59, 2.023, 6.428], [3.219, 7.573, 11.253], [5.71, 4.23, 5.654], [5.738, 3.947, 8.918], [8.546, 9.008, 11.631], [6.936, 5.23, 12.531], [0.036, 2.104, 10.032], [8.876, 0.927, 14.869], [1.685, 7.072, 7.755], [0.053, 6.23, 6.017], [9.991, 10.393, 6.144], [1.025, 9.971, 6.369], [3.295, 5.915, 14.654], [6.66, 10.376, 8.606], [6.28, 5.552, 6.441], [3.852, 8.416, 7.41], [5.303, 1.534, 5.353], [3.381, 3.003, 6.201], [5.571, 2.79, 7.78], [1.128, 8.597, 5.541], [0.675, 0.846, 10.859], [5.718, 0.02, 5.8], [2.946, 6.941, 5.45], [1.091, 0.59, 19.991], [2.186, 9.698, 16.626], [6.33, 9.332, 21.953], [8.324, 5.967, 14.872], [4.583, 7.996, 20.117], [6.327, 4.085, 21.955], [8.028, 5.672, 20.083], [8.08, 3.759, 23.766], [8.08, 9.01, 23.766], [4.578, 5.2, 22.248], [1.042, 5.304, 20.051], [4.592, 0.116, 20.121], [9.691, 1.347, 19.583], [9.828, 9.333, 21.95], [1.086, 1.317, 23.713], [8.078, 10.448, 22.24], [1.112, 4.432, 18.132], [2.949, 1.37, 19.632], [7.992, 4.205, 18.199], [9.832, 1.359, 21.759], [4.58, 1.317, 23.712], [2.826, 4.086, 21.955], [8.042, 0.251, 20.15], [9.615, 3.275, 14.255], [4.58, 10.447, 22.241], [8.349, 3.294, 16.502], [1.077, 3.757, 23.773], [5.903, 4.667, 14.872], [5.85, 1.43, 15.079], [6.329, 6.609, 21.763], [2.828, 7.863, 23.345], [3.187, 8.513, 18.117], [2.828, 2.61, 23.34], [4.425, 4.153, 18.525], [9.829, 2.613, 23.341], [4.574, 5.463, 20.095], [10.119, 2.149, 16.207], [1.074, 9.01, 23.767], [1.079, 5.198, 22.248], [9.917, 6.749, 19.68], [6.042, 0.258, 18.035], [2.831, 1.363, 21.753], [4.637, 2.643, 19.901], [2.79, 7.025, 19.612], [4.574, 3.757, 23.769], [6.225, 6.723, 19.612], [5.086, 1.554, 16.767], [9.832, 4.082, 21.954], [8.072, 1.32, 23.71], [6.11, 8.114, 18.189], [1.085, 6.57, 23.717], [1.078, 10.449, 22.24], [6.238, 5.296, 18.148], [2.833, 6.613, 21.761], [2.827, 9.338, 21.958], [9.828, 6.609, 21.763], [8.081, 6.569, 23.718], [0.661, 4.092, 16.147], [6.406, 1.484, 19.634], [6.327, 1.36, 21.754], [4.58, 9.007, 23.766], [6.33, 7.861, 23.345], [3.479, 0.507, 17.69], [4.02, 3.421, 16.46], [9.829, 7.865, 23.342], [5.284, 7.361, 14.097], [0.626, 8.721, 17.258], [6.327, 2.612, 23.338], [8.081, 5.199, 22.246], [4.579, 6.566, 23.722], [1.191, 0.91, 16.174], [9.398, 0.5, 17.735], [1.606, 2.67, 12.665], [4.044, 3.24, 13.333], [3.13, 5.983, 11.205], [0.431, 10.238, 13.881], [3.14, 8.625, 15.267], [8.078, 2.764, 19.612], [1.052, 7.874, 19.841], [9.735, 5.427, 18.092], [2.792, 7.894, 12.828], [4.128, 4.318, 14.85], [9.977, 4.928, 14.82], [6.1, 2.828, 17.944], [9.415, 9.178, 17.432], [1.198, 0.793, 12.628], [7.413, 2.61, 14.219], [10.38, 2.779, 18.292], [4.809, 9.24, 18.679], [7.061, 1.905, 12.264], [2.866, 5.594, 18.092], [6.718, 6.146, 14.095], [0.391, 5.634, 13.544], [2.529, 3.08, 18.708], [1.32, 5.008, 11.683]]}, "structure_after_r2SCAN": {"cell_angstrom": [10.5, 10.5, 29.0], "elements": "O Si O Si O O O O O O Si O Si O O O O Si O Si O O O Si O O Si O O O O Si Si Si O O Si O Si O O O O O O O Si Si Si O Si O Si Si O Si O O O O Si O Si Si O O O O O O Si O O Hf O O O O O O O Hf O O Hf O O Hf Hf Hf Hf O O O O O Hf O O O O O Hf O Hf Hf Hf O Hf O Hf Hf O O O Hf O Hf Hf O O O O Hf O O O O O O Hf O O Hf O O Hf O O Hf Hf O O O O O O O O O O O O Ti Ti O Ti Ti Eu O Ti O O Ti O O Eu", "tags": "10001100010110110101101110011001111100011100111000100111100001000000010011211212221112221112221121211221212112211211211221221222211222112112221111111111111111111111111", "positions_angstrom": [[1.253, 3.237, 10.07], [8.499, 0.38, 6.45], [6.005, 5.307, 8.042], [9.253, 5.872, 6.985], [0.551, 6.127, 10.05], [6.634, 3.948, 10.224], [2.183, 1.842, 8.231], [8.112, 10.235, 7.893], [0.698, 2.908, 6.31], [6.4, 8.988, 9.389], [9.8, 2.844, 7.158], [9.224, 9.48, 12.968], [2.805, 2.788, 9.49], [5.594, 0.103, 7.424], [8.402, 8.624, 18.58], [9.078, 2.441, 10.728], [1.512, 9.627, 7.899], [6.094, 8.082, 10.671], [10.091, 1.973, 8.494], [9.618, 6.731, 9.802], [3.997, 3.888, 9.242], [7.318, 10.379, 5.438], [6.705, 1.212, 9.569], [3.498, 7.936, 14.14], [7.216, 8.269, 11.864], [7.854, 5.862, 6.153], [1.434, 7.113, 6.136], [8.58, 9.405, 15.475], [2.603, 8.362, 9.895], [1.994, 0.681, 5.87], [9.397, 4.352, 7.524], [7.726, 1.457, 10.852], [3.066, 2.284, 12.451], [9.371, 10.28, 14.372], [8.38, -0.032, 10.816], [6.122, 6.5, 10.372], [5.011, 2.874, 6.235], [5.503, 6.865, 5.935], [4.252, 7.87, 5.943], [8.614, 5.665, 10.54], [3.052, 0.726, 12.974], [3.389, 2.111, 10.866], [9.069, 6.907, 8.248], [4.816, 9.271, 5.227], [9.495, 8.159, 10.58], [4.687, 8.466, 11.259], [7.109, 5.35, 10.933], [2.5, 8.381, 8.291], [2.096, 2.129, 6.626], [8.59, 2.023, 6.428], [3.232, 7.757, 11.278], [5.71, 4.23, 5.654], [5.738, 3.947, 8.918], [8.615, 9.083, 11.546], [6.951, 5.21, 12.532], [0.015, 2.054, 10.053], [8.926, 1.324, 14.585], [1.685, 7.072, 7.755], [0.053, 6.23, 6.017], [9.991, 10.393, 6.144], [1.025, 9.971, 6.369], [3.092, 6.354, 14.558], [6.66, 10.376, 8.606], [6.28, 5.552, 6.441], [3.852, 8.416, 7.41], [5.303, 1.534, 5.353], [3.381, 3.003, 6.201], [5.571, 2.79, 7.78], [1.128, 8.597, 5.541], [0.616, 0.766, 10.896], [5.718, 0.02, 5.8], [2.946, 6.941, 5.45], [0.727, 1.112, 19.775], [1.838, 10.201, 16.346], [5.952, 9.895, 21.711], [8.112, 6.465, 14.744], [4.219, 8.513, 19.868], [5.95, 4.648, 21.712], [7.651, 6.188, 19.855], [7.703, 4.322, 23.523], [7.702, 9.573, 23.524], [4.2, 5.762, 22.006], [0.662, 5.831, 19.845], [4.218, 0.64, 19.89], [9.334, 1.866, 19.362], [9.451, 9.896, 21.708], [0.709, 1.88, 23.471], [7.701, 11.011, 21.998], [0.767, 4.937, 17.974], [2.586, 1.869, 19.388], [7.633, 4.687, 17.954], [9.454, 1.921, 21.516], [4.203, 1.88, 23.47], [2.448, 4.649, 21.713], [7.68, 0.778, 19.921], [9.419, 3.762, 14.088], [4.202, 11.01, 21.998], [8.058, 3.719, 16.303], [0.699, 4.32, 23.531], [5.667, 5.102, 14.718], [5.528, 1.97, 14.882], [5.951, 7.172, 21.521], [2.451, 8.426, 23.102], [2.759, 9.046, 17.914], [2.451, 3.173, 23.098], [4.072, 4.661, 18.328], [9.452, 3.175, 23.099], [4.217, 5.99, 19.866], [9.879, 2.641, 16.042], [0.697, 9.573, 23.525], [0.701, 5.76, 22.005], [9.533, 7.242, 19.448], [5.722, 0.767, 17.833], [2.454, 1.926, 21.51], [4.278, 3.137, 19.656], [2.413, 7.557, 19.375], [4.197, 4.32, 23.526], [5.863, 7.24, 19.363], [4.776, 2.04, 16.576], [9.454, 4.645, 21.712], [7.694, 1.883, 23.468], [5.718, 8.6, 17.92], [0.707, 7.132, 23.474], [0.7, 11.012, 21.997], [5.883, 5.791, 17.931], [2.456, 7.176, 21.518], [2.45, 9.9, 21.716], [9.451, 7.172, 21.521], [7.703, 7.132, 23.476], [0.398, 4.586, 15.994], [6.061, 2.006, 19.414], [5.95, 1.922, 21.512], [4.202, 9.57, 23.524], [5.952, 8.424, 23.103], [3.174, 0.981, 17.457], [3.703, 3.896, 16.284], [9.452, 8.428, 23.1], [5.142, 7.738, 13.982], [0.23, 9.331, 17.008], [5.949, 3.175, 23.096], [7.703, 5.762, 22.003], [4.202, 7.129, 23.48], [0.982, 1.534, 16.131], [9.04, 1.034, 17.506], [1.412, 2.473, 12.702], [3.662, 3.595, 13.176], [3.152, 6.17, 11.401], [0.56, 10.347, 14.273], [3.025, 9.062, 15.186], [7.732, 3.275, 19.378], [0.658, 8.371, 19.554], [9.371, 5.914, 17.877], [2.689, 8.332, 12.732], [3.897, 4.735, 14.682], [9.772, 5.406, 14.665], [5.775, 3.336, 17.738], [8.997, 9.698, 17.242], [1.244, 0.586, 12.664], [7.22, 3.024, 13.959], [10.06, 3.29, 18.128], [4.426, 9.756, 18.43], [6.962, 1.881, 12.162], [2.505, 6.101, 17.901], [6.558, 6.512, 13.89], [0.248, 6.043, 13.37], [2.183, 3.591, 18.506], [1.322, 5.071, 11.718]]}, "run_times": ["melt and quench of 2 cells with the learned potential PET-MAD, 64 runs (167 atoms): 2,162 to 5,588 s each on 4 vCPUs (AMD EPYC, Intel Xeon).", "r²SCAN relaxation in VASP, 128 runs (167 atoms): 905 to 18,581 s each on 16 vCPUs (AMD EPYC, Intel Xeon).", "HSE06 single point in VASP, 4 runs (167 atoms): 1,545 to 2,309 s each on 16 vCPUs (AMD EPYC)."]}